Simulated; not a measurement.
{"material": "amorphous SiO₂/largely crystalline HfO₂ with an oxide layer of 50% Lu and 50% Nb", "family": "dipole layers between amorphous silica and largely crystalline hafnia", "design": {"dopant": "Nb", "codopant": "Lu", "share": 50}, "added_cations_1e14_per_cm2": {"Lu": 3.63, "Nb": 3.63}, "method": "Learned potentials made this structure. NEP89 quenched the two films, and PET-MAD relaxed them, and then, with every mass set to 25 u, melted the middle of the stack at 5000 K, held it at 3200 K for 4.5 ps, cooled it to 1400 K in 9 ps and then to 100 K, and relaxed it. r²SCAN at 500 eV (PAW, Γ point, dipole correction) then relaxed it for up to 12 steps, towards 0.12 eV/Å. Atoms tagged 0 stayed where the potentials put them, and those tagged 2 moved as one body. The undoped stacks' and crystalline oxides' values were calculated beforehand in the DFT code, with the same PAW files. A threshold shift is the vacuum step of a blank, which is the same stack with a layer of HfO₂, less this stack's.", "check_against_measurements": "This method missed its check: for six elements, differences between mean shifts were 0.32 V off, where 0.25 was allowed and predicting no change gives 0.44. That supports a large change's direction, and not its size. The other quantities are unchecked. No measured shift was compared for Lu. No measured shift was compared for Nb.", "limits": "There is no silicon channel, gate metal or fixed charge, and the layer was put at the interface by hand. The potentials have no explicit long-range electrostatics. PET-MAD's energies favour large dipoles more than r²SCAN's do, so it probably exaggerates differences between layers. The slab's free faces can set its gap. The melt's height is fixed by an assumed volume for each oxide, which the added thickness mostly repeats.", "note": "This is one small glass. Its step scatters from glass to glass by 0.6 to 1.2 V, depending on the layer, so only the mean of many is a prediction. A state's shares are as the DFT code divides it among the atoms, and another division would give other shares.", "zero_of_the_shifts": "The blank only adds HfO₂ to HfO₂, which should shift nothing, yet its vacuum step lies 0.26 ± 0.05 V from that of the stack with no layer, for an unknown cause. So the zero of these shifts is unsure by about that much, and those from the blank were mostly more negative than the measured ones.", "threshold_shift_of_all_cells_V": {"mean": 0.104, "standard_error": 0.074, "cells": 128, "mean_from_the_stack_with_no_layer": 0.369}, "r2SCAN": {"vacuum_step_hafnia_less_silica_eV": -1.335, "slab_gap_eV": 3.382, "highest_filled_state_shares": {"Si": 0.01, "O": 0.91, "Hf": 0.02, "Nb": 0.0, "Lu": 0.05}, "lowest_empty_state_shares": {"Si": 0.01, "O": 0.32, "Hf": 0.03, "Nb": 0.63, "Lu": 0.0}, "threshold_shift_V": 0.483, "largest_force_left_eV_per_angstrom": 0.119, "dopants": {"Lu": {"effective_coordination_number": 6.04, "oxygen_bond_angstrom": 2.247, "share_of_its_oxygens_on_Si": 0.37, "share_of_its_oxygens_on_Hf": 0.7}, "Nb": {"effective_coordination_number": 4.53, "oxygen_bond_angstrom": 1.931, "share_of_its_oxygens_on_Si": 0.11, "share_of_its_oxygens_on_Hf": 0.74}}, "Si_O_Si_bridges": 43, "oxygens_on_one_Si": 10, "O_O_bonds": 0}, "structure_from_the_learned_potentials": {"cell_angstrom": [10.5, 10.5, 30.0], "elements": "Si O Si O O O O O O Si O O O O Si Si O Si O Si O O O O Si O Si Si O O Si O O Si Si Si O O O Si O Si O O O Si Si Si Si O O O O O O O O O O O Si Si O O Si O O Si O O O O O O O Hf Hf O O Hf O O O Hf O O Hf O Hf O O Hf O Hf O O Hf Hf O O Hf O O Hf O O O O Hf Hf Hf O O O O O Hf O Hf O O O O O O O O Hf Hf O O O Hf Hf Hf O O O O O O Hf Hf O O Nb O O O O O O Lu O O Lu Nb Lu O O Nb Lu O O O O O Nb", "tags": "000101000011010100011110011110011111011001010010000110010001110111100011112121111121212121212111112212112121222211122122222112111221221212221222111111111111111111111111", "positions_angstrom": [[9.522, 5.212, 6.699], [1.116, 10.161, 7.91], [8.882, 2.516, 6.692], [0.246, 1.335, 14.503], [2.77, 6.05, 5.867], [0.97, 4.216, 13.504], [8.828, 3.955, 5.915], [6.67, 3.954, 9.265], [2.35, 8.626, 5.985], [1.227, 9.735, 6.32], [0.866, 8.226, 12.546], [9.899, 4.109, 15.392], [7.623, 1.512, 6.425], [4.967, 8.211, 10.4], [9.323, 7.994, 6.639], [3.218, 4.464, 9.447], [2.025, 3.406, 5.604], [4.542, 7.228, 9.15], [2.175, 1.933, 7.655], [2.205, 1.431, 11.688], [5.948, 2.201, 11.201], [0.397, 1.86, 9.288], [0.788, 2.366, 11.656], [5.944, 7.46, 8.331], [6.15, 8.318, 6.951], [3.467, 2.314, 12.062], [7.78, 10.477, 12.771], [1.115, 7.924, 14.135], [2.448, 0.694, 10.214], [8.635, 5.38, 8.067], [1.447, 2.0, 6.198], [9.916, 9.219, 10.448], [5.06, 4.226, 12.834], [9.896, 8.464, 11.922], [7.92, 6.329, 12.763], [0.41, 3.179, 10.228], [1.71, 0.561, 5.477], [4.193, 3.202, 9.654], [6.755, 9.664, 11.767], [3.375, 7.465, 6.435], [9.518, 6.581, 5.857], [5.012, 2.664, 12.475], [7.717, 8.217, 6.531], [4.036, 5.824, 9.847], [3.365, 7.484, 8.06], [2.111, 4.739, 6.58], [1.543, 0.407, 14.424], [8.258, 4.146, 9.042], [6.875, 0.624, 7.592], [3.033, 4.495, 7.876], [9.944, 7.774, 8.145], [5.386, 1.929, 13.896], [9.458, 3.991, 10.296], [5.924, 9.937, 7.044], [8.842, 2.826, 8.29], [7.684, 8.238, 9.832], [4.935, 7.755, 5.98], [0.576, 4.932, 7.079], [10.242, 9.147, 5.951], [2.012, 6.591, 14.415], [8.916, 9.007, 9.146], [5.711, 2.683, 9.682], [5.98, 1.523, 8.584], [9.195, 7.009, 11.988], [6.505, 8.26, 10.972], [6.686, 6.87, 11.819], [1.037, 5.818, 16.814], [1.67, 0.915, 8.807], [10.326, 1.927, 6.32], [8.086, 10.448, 8.437], [1.716, 4.175, 10.055], [2.036, 0.366, 12.865], [1.648, 8.868, 20.447], [8.443, 6.671, 20.808], [1.441, 4.694, 24.518], [10.461, 7.545, 17.047], [8.446, 6.139, 22.988], [8.345, 1.432, 12.525], [9.792, 9.376, 19.53], [8.428, 5.216, 19.123], [6.895, 10.027, 16.765], [8.204, 4.238, 17.375], [6.689, 2.303, 22.512], [1.078, 10.216, 19.019], [1.435, 2.25, 24.456], [10.142, 3.907, 18.849], [3.19, 3.546, 24.095], [1.437, 6.333, 20.806], [6.691, 3.553, 24.099], [8.515, 1.194, 20.922], [4.944, 9.944, 24.515], [3.042, 2.238, 20.271], [10.188, 7.546, 22.497], [3.262, 7.584, 20.407], [3.064, 3.913, 15.495], [1.388, 1.028, 20.773], [9.733, 2.822, 17.085], [6.648, 1.386, 15.58], [6.694, 10.273, 22.702], [8.447, 9.951, 24.513], [6.799, 2.274, 20.362], [3.194, 5.017, 22.703], [6.608, 6.353, 18.876], [6.44, 7.711, 20.401], [10.191, 10.272, 22.691], [2.685, 1.12, 18.475], [3.189, 2.296, 22.507], [1.408, 8.718, 17.788], [4.944, 0.887, 22.993], [10.194, 8.8, 24.081], [1.442, 0.884, 22.98], [10.183, 2.3, 22.501], [1.504, 3.52, 20.497], [8.507, 6.791, 16.68], [7.304, 9.171, 19.339], [8.442, 2.258, 24.464], [4.944, 6.135, 22.992], [3.434, 3.634, 18.643], [3.196, 8.798, 24.085], [6.704, 7.551, 22.506], [3.198, 7.544, 22.502], [3.196, 10.269, 22.694], [4.938, 4.696, 24.523], [10.107, 6.511, 18.862], [4.916, 1.504, 20.785], [1.444, 7.503, 24.451], [3.379, 6.319, 18.782], [10.126, 2.492, 20.387], [8.166, 5.161, 15.474], [8.454, 7.507, 24.463], [6.693, 5.024, 22.709], [5.963, 3.873, 19.452], [8.442, 0.891, 22.986], [1.443, 6.13, 22.984], [10.35, 7.71, 20.474], [4.937, 2.253, 24.469], [8.372, 3.738, 20.513], [4.949, 7.504, 24.461], [8.443, 4.701, 24.52], [10.193, 5.018, 22.699], [4.772, 8.789, 20.222], [6.699, 8.801, 24.091], [10.19, 3.547, 24.091], [1.445, 9.944, 24.506], [4.912, 2.203, 16.51], [8.159, 10.321, 18.197], [8.529, 1.512, 16.248], [5.292, 5.179, 16.787], [7.091, 3.449, 15.197], [10.223, 7.634, 14.947], [4.916, 6.288, 20.897], [1.618, 9.319, 14.8], [5.082, 4.012, 14.89], [7.112, 10.349, 14.262], [9.039, 9.389, 12.982], [8.122, 8.676, 15.342], [1.461, 4.833, 15.115], [9.718, 2.863, 13.359], [7.277, 1.455, 18.606], [1.278, 3.08, 16.894], [4.993, 5.201, 18.557], [1.552, 4.997, 18.885], [2.617, 1.022, 15.532], [7.483, 6.854, 14.275], [9.378, 9.359, 16.944], [10.122, 1.281, 18.588], [8.365, 4.834, 13.221], [3.043, 2.229, 16.889]]}, "structure_after_r2SCAN": {"cell_angstrom": [10.5, 10.5, 30.0], "elements": "Si O Si O O O O O O Si O O O O Si Si O Si O Si O O O O Si O Si Si O O Si O O Si Si Si O O O Si O Si O O O Si Si Si Si O O O O O O O O O O O Si Si O O Si O O Si O O O O O O O Hf Hf O O Hf O O O Hf O O Hf O Hf O O Hf O Hf O O Hf Hf O O Hf O O Hf O O O O Hf Hf Hf O O O O O Hf O Hf O O O O O O O O Hf Hf O O O Hf Hf Hf O O O O O O Hf Hf O O Nb O O O O O O Lu O O Lu Nb Lu O O Nb Lu O O O O O Nb", "tags": "000101000011010100011110011110011111011001010010000110010001110111100011112121111121212121212111112212112121222211122122222112111221221212221222111111111111111111111111", "positions_angstrom": [[9.522, 5.212, 6.699], [1.116, 10.161, 7.91], [8.882, 2.516, 6.692], [0.156, 1.459, 14.424], [2.77, 6.05, 5.867], [0.898, 4.386, 13.417], [8.828, 3.955, 5.915], [6.67, 3.954, 9.265], [2.35, 8.626, 5.985], [1.227, 9.735, 6.32], [0.822, 8.355, 12.507], [9.812, 4.244, 15.303], [7.623, 1.512, 6.425], [4.926, 8.287, 10.347], [9.323, 7.994, 6.639], [3.218, 4.476, 9.445], [2.025, 3.406, 5.604], [4.542, 7.228, 9.15], [2.175, 1.933, 7.655], [2.177, 1.478, 11.683], [5.898, 2.22, 11.201], [0.402, 1.878, 9.275], [0.767, 2.41, 11.64], [5.944, 7.46, 8.331], [6.15, 8.318, 6.951], [3.407, 2.415, 12.019], [7.747, 10.616, 12.666], [1.024, 8.046, 14.097], [2.425, 0.705, 10.227], [8.635, 5.38, 8.067], [1.447, 2.0, 6.198], [9.9, 9.305, 10.405], [5.017, 4.329, 12.738], [9.852, 8.576, 11.884], [7.862, 6.438, 12.678], [0.411, 3.202, 10.205], [1.71, 0.561, 5.477], [4.187, 3.206, 9.618], [6.728, 9.76, 11.682], [3.375, 7.465, 6.435], [9.518, 6.581, 5.857], [4.948, 2.757, 12.431], [7.717, 8.217, 6.531], [4.047, 5.83, 9.849], [3.365, 7.484, 8.06], [2.111, 4.739, 6.58], [1.447, 0.523, 14.411], [8.258, 4.146, 9.042], [6.875, 0.624, 7.592], [3.033, 4.495, 7.876], [9.944, 7.774, 8.145], [5.28, 2.064, 13.874], [9.457, 4.007, 10.285], [5.924, 9.937, 7.044], [8.842, 2.826, 8.29], [7.67, 8.275, 9.796], [4.935, 7.755, 5.98], [0.576, 4.932, 7.079], [10.242, 9.147, 5.951], [1.947, 6.737, 14.38], [8.908, 9.036, 9.122], [5.701, 2.69, 9.672], [5.98, 1.523, 8.584], [9.145, 7.129, 11.934], [6.47, 8.347, 10.907], [6.628, 6.945, 11.734], [0.885, 5.979, 16.734], [1.67, 0.915, 8.807], [10.326, 1.927, 6.32], [8.086, 10.448, 8.437], [1.712, 4.199, 10.041], [2.03, 0.446, 12.888], [1.492, 9.067, 20.374], [8.285, 6.856, 20.72], [1.283, 4.903, 24.422], [10.306, 7.702, 16.967], [8.288, 6.348, 22.892], [8.354, 1.541, 12.354], [9.637, 9.562, 19.438], [8.243, 5.383, 19.059], [6.767, 10.218, 16.651], [8.108, 4.444, 17.278], [6.531, 2.513, 22.416], [0.935, 10.393, 18.941], [1.276, 2.46, 24.36], [9.979, 4.092, 18.799], [3.032, 3.756, 23.999], [1.283, 6.527, 20.704], [6.533, 3.762, 24.003], [8.361, 1.374, 20.82], [4.786, 10.154, 24.419], [2.891, 2.419, 20.187], [10.03, 7.755, 22.401], [3.099, 7.78, 20.304], [2.941, 4.029, 15.418], [1.226, 1.217, 20.689], [9.617, 3.013, 17.031], [6.541, 1.552, 15.527], [6.536, 10.482, 22.606], [8.289, 10.16, 24.417], [6.655, 2.462, 20.252], [3.036, 5.226, 22.607], [6.454, 6.574, 18.777], [6.282, 7.92, 20.301], [10.032, 10.482, 22.595], [2.55, 1.29, 18.413], [3.031, 2.505, 22.411], [1.249, 8.87, 17.741], [4.786, 1.097, 22.897], [10.036, 9.009, 23.985], [1.284, 1.094, 22.884], [10.025, 2.509, 22.405], [1.36, 3.701, 20.411], [8.36, 6.986, 16.584], [7.154, 9.348, 19.213], [8.284, 2.467, 24.368], [4.786, 6.345, 22.895], [3.331, 3.816, 18.581], [3.037, 9.008, 23.989], [6.546, 7.761, 22.41], [3.04, 7.754, 22.406], [3.038, 10.478, 22.598], [4.78, 4.906, 24.427], [9.932, 6.684, 18.773], [4.769, 1.719, 20.691], [1.285, 7.712, 24.354], [3.23, 6.5, 18.687], [9.982, 2.67, 20.308], [8.089, 5.321, 15.379], [8.296, 7.717, 24.367], [6.535, 5.233, 22.613], [5.91, 4.093, 19.303], [8.284, 1.101, 22.89], [1.285, 6.34, 22.888], [10.191, 7.889, 20.373], [4.779, 2.463, 24.372], [8.222, 3.914, 20.456], [4.791, 7.713, 24.365], [8.285, 4.911, 24.424], [10.035, 5.227, 22.603], [4.612, 8.981, 20.129], [6.541, 9.01, 23.995], [10.031, 3.757, 23.995], [1.287, 10.154, 24.41], [4.799, 2.402, 16.456], [8.045, 10.502, 18.099], [8.425, 1.71, 16.173], [5.145, 5.402, 16.69], [6.97, 3.652, 15.13], [10.113, 7.714, 14.86], [4.762, 6.477, 20.793], [1.463, 9.44, 14.808], [4.961, 4.194, 14.815], [7.071, 10.565, 14.153], [8.982, 9.508, 12.929], [7.992, 8.84, 15.236], [1.345, 4.983, 15.048], [9.66, 2.996, 13.266], [7.138, 1.637, 18.497], [1.168, 3.273, 16.878], [4.855, 5.407, 18.459], [1.404, 5.168, 18.801], [2.488, 1.15, 15.539], [7.405, 6.988, 14.17], [9.248, 9.548, 16.829], [9.989, 1.461, 18.501], [8.311, 4.95, 13.131], [2.937, 2.408, 16.84]]}, "run_times": ["melt and quench of 2 cells with the learned potential PET-MAD, 64 runs (168 atoms): 2,389 to 7,216 s each on 4 vCPUs (AMD EPYC, Intel Xeon).", "r²SCAN relaxation, 128 runs (168 atoms): 129 to 948 s each on 16 vCPUs (AMD EPYC, Intel Xeon).", "HSE06 single point, 4 runs (168 atoms): 418 to 875 s each on 16 vCPUs (AMD EPYC, Intel Xeon)."]}